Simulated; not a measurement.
{"formula": "Mg2Pd8P", "space_group": "P4/mmm", "property": "plasma frequency and Fermi velocity", "method": {"name": "r²SCAN", "program": "The DFT code and BoltzTraP2 26.3.1", "known_error": "In our tests on 28 metals, its plasma frequencies missed the measured ones by 13% in the median and were mostly too high, most of all in the magnets Fe and FeSn, at 1.7 and 2.6 times the measured."}, "notes": ["BoltzTraP2 interpolated the bands from 767 irreducible k-points. The sums over the Fermi surface are at 300 K, without spin–orbit coupling. The plasma frequency is Drude's, unscreened. All electrons are taken to have one mean free path λ, which isn't calculated. Correlations that make electrons heavier are left out."], "values": {"plasma_frequency_eV": 4.51, "rms_fermi_velocity_1e5_m_per_s": 5.32, "resistivity_times_mean_free_path_1e-16_ohm_m2": 14.0, "lowest_plasma_frequency_eV": 4.37, "highest_plasma_frequency_eV": 4.57, "resistivity_times_mean_free_path_along_best_axis_1e-16_ohm_m2": 13.8, "resistivity_times_mean_free_path_along_worst_axis_1e-16_ohm_m2": 14.4}, "structure": {"cell": {"a": 3.912, "c": 10.877}, "sites": [["Mg", "2g", 0, 0, 0.3155], ["Pd", "2e", 0, 0.5, 0.5], ["Pd", "2h", 0.5, 0.5, 0.3166], ["Pd", "4i", 0, 0.5, 0.1288], ["P", "1c", 0.5, 0.5, 0]], "relaxed_in": "r²SCAN", "starting_structure": "a calculated one, made by putting other elements into a structure from the Materials Project or the Crystallography Open Database and relaxing it with the learned potential PET-OMat"}, "ground_state": {"method": "r²SCAN", "program": "dft", "energy_above_hull_meV_per_atom": 6, "magnetic_order": "none"}, "notes_on_the_results": {"notes": ["The plasma frequency is 4.57 eV in the ab plane and 4.37 along c, with a root mean square of 4.51. On their own k-mesh, these sums have 0.42 states per eV and atom at the Fermi level.", "The resistivity times λ is 13.8 × 10⁻¹⁶ Ω m² in the ab plane and 14.4 along c, with a harmonic mean of 14.0."]}, "run_times": {"this_property": ["r²SCAN single point with band energies (11 atoms, 256 k-points, bands at 56 k-points): 24 s on 4 vCPUs (AMD EPYC).", "r²SCAN single point with band energies, 6 runs (11 atoms, 256 k-points): from 10 s (bands at 126 k-points) to 20 s (bands at 320 k-points) on 16 vCPUs (AMD EPYC), summing to 97 s.", "BoltzTraP2, band interpolation and Boltzmann transport, 4 runs (11 atoms, 9 bands): from 8 s (126 irreducible k-points) to 11 s (767 irreducible k-points) on 4 vCPUs (AMD EPYC), summing to 36 s.", "Together these used 30 vCPU-minutes."]}}